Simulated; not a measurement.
{"formula": "Sr2CoF6", "space_group": "P2_1/c", "property": "Bader charges", "method": {"name": "r²SCAN+U (U = 2.3 eV on Co), with Bader's analysis of the density", "program": "our DFT code", "known_error": "In our tests on over 100 crystals, our DFT code's and VASP's mean charges of an element differed by 0.01 e in the median, and by about 0.3 e at most, in perchlorates, where our DFT code's match a calculation with all the electrons."}, "notes": ["A Bader charge is not an oxidation state: in a salt it's usually smaller, and in an alloy it also counts how the atoms share the space.", "Our own script averages the atoms' charges, and gives any maximum of the density on a bond between two like atoms of a non-metal or metalloid to those atoms.", "The remaining notes are on the crystal's structure and ground state.", "In our tests on five chlorides and bromides, the gap in r²SCAN with a U was up to 1.5 eV too narrow. We have tested no fluoride, whose gap may be several eV too narrow.", "r²SCAN+U can choose the wrong magnetic order, or give one to a crystal that really has none."], "caution": "The crystal's structure or ground state is in some doubt; see the notes after the results.", "values": {"mean_charges_e": {"Sr": 1.73, "Co": 1.49, "F": -0.83}, "mean_basin_volumes_Å3": {"Sr": 16.3, "Co": 8.7, "F": 15.1}}, "structure": {"cell": {"a": 5.308, "b": 6.546, "c": 8.975, "beta": 121.91}, "sites": [["Sr", "4e", 0.2831, 0.1047, 0.7388], ["Co", "2a", 0, 0, 0], ["F", "4e", 0.1348, 0.0434, 0.251], ["F", "4e", 0.1964, 0.7148, 0.0627], ["F", "4e", 0.372, 0.1499, 0.0513]], "relaxed_in": "r²SCAN+U (U = 2.3 eV on Co)", "starting_structure": "a calculated one from the Alexandria database"}, "ground_state": {"method": "r²SCAN+U", "program": "our DFT code", "energy_above_hull_meV_per_atom": 54, "magnetic_order": "ferromagnetic", "kind_of_order_is_decided_in_this_method": false}, "notes_on_the_results": {"notes": ["The remaining notes are on the crystal's structure and ground state.", "The magnetic order is undecided, since the lowest states are too close to rank with confidence."]}, "run_times": {"this_property": ["Our DFT code, r²SCAN+U single point with Bader charges (18 atoms, 144 k-points, spin-polarised): 45 s on 16 vCPUs (AMD EPYC)."]}}